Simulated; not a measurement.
{"formula": "YPd4In3", "space_group": "P4/mmm", "property": "relaxed structure and formation energy", "method": {"name": "r²SCAN", "program": "our DFT code", "known_error": "On alloys and other crystals with few anions or none in our tests, it missed measured formation enthalpies by 0.05 eV per atom and volumes by 1.5% on average. Its competing phases and elements may have used any of our builds. Put on one zero, their energies agreed within 0.13 meV per atom in nine of ten, but about one magnetic run in fifty ended in another state."}, "notes": ["A learned potential took the relaxation's first steps, and DFT finished it. No distortion of lower symmetry was looked for, except any that an order of spins or orbitals brings, so the crystal may be unstable against one.", "The hull is built from a list of measured and predicted phases of these elements, in the same method. Most of those were relaxed by a learned potential and then loosely by DFT, which in a few left the potential's cell as it was.", "In our tests the cohesive energies of 22 transition metals missed by 0.4 eV per atom on average, and a compound carries its elements' errors in proportion.", "The states at the Fermi level are averaged over about 0.1 eV.", "A label such as In1 counts that element's sites, in the structure's order.", "The formation energy is relative to hcp Y (ferromagnetic in r²SCAN, unlike the real metal; the moments lower that metal by about 40 meV per Y atom), fcc Pd (ferromagnetic in r²SCAN, unlike the real metal; the moments lower that metal by about 10 meV per Pd atom) and tetragonal In.", "Our list of phases has no other structure of this formula, so none was compared."], "structure": {"cell": {"a": 4.683, "c": 6.706}, "sites": [["Y", "1a", 0, 0, 0], ["Pd", "4i", 0, 0.5, 0.2652], ["In", "1b", 0, 0, 0.5], ["In", "1c", 0.5, 0.5, 0], ["In", "1d", 0.5, 0.5, 0.5]], "relaxed_in": "r²SCAN", "before_relaxation": {"source": "a calculated one from the Alexandria database", "space_group": "P4/mmm", "cell": {"a": 4.687, "c": 6.865}, "sites": [["Y", "1a", 0, 0, 0], ["Pd", "4i", 0, 0.5, 0.2644], ["In", "1b", 0, 0, 0.5], ["In", "1c", 0.5, 0.5, 0], ["In", "1d", 0.5, 0.5, 0.5]]}}, "values": {"formation_energy_eV_per_atom": -0.703, "energy_above_hull_meV_per_atom": 33, "cohesive_energy_eV_per_atom": 4.17, "band_gap_eV": 0.0, "states_at_fermi_level_per_eV_per_atom": 0.41, "unenhanced_sommerfeld_coefficient_mJ_per_K2_per_mol_of_atoms": 0.97, "density_g_per_cm3": 9.7, "volume_Å3_per_atom": 18.39, "magnetic_order": "none", "dimensions_of_bonding": 3, "is_polar": false, "nearest_neighbours_Å": {"Pd–In": 2.82, "Y–Pd": 2.94}, "neighbours": {"Y": "8 Pd at 2.94 Å and 6 In (4 at 3.31 and 2 at 3.35 Å)", "Pd": "6 In (4 at 2.82 and 2 at 2.94 Å), 2 Y at 2.94 Å and 5 Pd (1 at 3.15 and 4 at 3.31 Å)", "In1": "8 Pd at 2.82 Å, 4 In at 3.31 Å and 2 Y at 3.35 Å", "In2": "8 Pd at 2.94 Å, 4 Y at 3.31 Å and 2 In at 3.35 Å", "In3": "8 Pd at 2.82 Å and 6 In (4 at 3.31 and 2 at 3.35 Å)"}, "lowest_mixture_of_other_formulas": [{"formula": "YPd3In2", "space_group": "Pnma", "share_of_atoms": 0.75, "formation_energy_eV_per_atom": -0.791, "structure_is_by_analogy": true}, {"formula": "Pd13In9", "space_group": "P-3m1", "share_of_atoms": 0.131, "formation_energy_eV_per_atom": -0.588, "structure_is_by_analogy": true}, {"formula": "Pd2In3", "space_group": "P-3m1", "share_of_atoms": 0.119, "formation_energy_eV_per_atom": -0.556, "structure_is_from": "the Materials Project"}], "energy_above_that_mixture_meV_per_atom": 33}, "repeats": [{"of": "relaxation and ground state", "report": ["VASP relaxed YPd₄In₃ again in r²SCAN, from our DFT code's structure but with its own starting spins, with VASP's own PAW files and energies of the elements. Our DFT code's values are in brackets.", "It has space group P4/mmm, with a = 4.712 Å (4.683 Å), c = 6.634 Å (6.706 Å).", "Formation energy: −0.703 eV per atom (−0.703).", "Volume: 18.41 Å³ per atom (18.39).", "Gap: 0.00 eV (0.00)."], "run_times": {"this_calculation": ["The learned potential PET-OMat, finite-difference Hessian to precondition DFT's relaxation, 2 runs (8 atoms): 7 to 8 s each on 4 vCPUs (Intel Xeon)."]}}], "notes_on_the_results": {"notes": ["The relaxed crystal is itself among the listed phases, one from Alexandria.", "No lower state came from starting with parallel spins."]}, "run_times": {"relaxation_and_ground_state": ["The learned potential PET-MAD, first guess at the structure, which DFT may not use (8 atoms): 10 s on 4 vCPUs (AMD EPYC).", "Our DFT code, r²SCAN single point, 5 runs (8 atoms): from 7 s (216 k-points, light settings) to 13 s (640 k-points) on 4 vCPUs (AMD EPYC), summing to 50 s.", "Our DFT code, r²SCAN relaxation (8 atoms, 256 k-points, 6 steps): 18 s on 4 vCPUs (AMD EPYC).", "Our DFT code, r²SCAN single point with band energies (8 atoms, 294 k-points, bands at 157 k-points): 18 s on 4 vCPUs (AMD EPYC).", "Together these used 6.4 vCPU-minutes."]}}